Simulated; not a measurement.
{"series": "Ions by the loss of a monomer from the dimer of MgX2, in the gas", "what_changes": "the ligand X", "about": "These values are gathered from the members' own records, and the series may have further members that aren't given here. A pair of members is compared in the methods that have both. The methods disagree on it if two put it in opposite orders, each by more than any stated margin, and it's otherwise too close to tell if one is within that margin. Signs are counted likewise. A percentage is null where the mean size is within the margin. Agreement between methods doesn't show that they're right.", "quantities": [{"quantity": "the threshold at 0 K of dissociative ionisation, in eV", "methods_and_checks": ["A threshold is the least energy that an electron has to bring for the parts at rest, with no barrier or resonance calculated, and a negative one means that the step gives out energy. Single points in PySCF, in a triple-zeta basis with diffuse functions (quadruple zeta for CCSD(T)), on ωB97X-D3(BJ) structures, with a shared spin–orbit shift and, unless the value is vertical, zero-point energy. A member may never have been made. Each ion has the lowest form that any start reached. Other isomers weren't searched for, and may lie lower. The check that follows covers only the members that are marked as within it. On 16 measured thresholds of dissociative ionisation (of halomethanes, three hydrides and three carbonyls), ωB97M-V is off by a mean of 0.25 eV (2.1%), which passes the limit of 3% that was set beforehand, as do its trends."], "members": [{"member": "e⁻ + [MgF2]2 → MgF2⁺ + MgF2 + 2 e⁻ (X = F)", "note": "ωB97M-V is 0.45 eV from CCSD(T) for this value, so the main value is unsure.", "ωB97M-V": 15.15, "PBE0-D3(BJ)": 14.97, "r²SCAN-D4": 14.78, "B2GP-PLYP-D3(BJ)": 15.47, "CCSD(T)": 15.59}, {"member": "e⁻ + [MgBr2]2 → MgBr2⁺ + MgBr2 + 2 e⁻ (X = Br)", "ωB97M-V": 11.99, "PBE0-D3(BJ)": 11.9, "r²SCAN-D4": 11.84, "B2GP-PLYP-D3(BJ)": 12.12, "CCSD(T)": 12.17}], "agreement": {"margin": 0.05, "all methods": {"on_each_member's_sign": {"agree": 2, "disagree": 0}, "on_each_pair's_order": {"agree": 1, "disagree": 0}}, "PBE0-D3(BJ) against ωB97M-V": {"on_each_member's_sign": {"agree": 2, "disagree": 0}, "on_each_pair's_order": {"agree": 1, "disagree": 0}, "mean_difference": -0.135, "mean_absolute_difference_as_percent_of_the_mean_size": 1.0, "mean_absolute_difference_in_changes_between_members_as_percent_of_their_mean_size": 2.8}, "r²SCAN-D4 against ωB97M-V": {"on_each_member's_sign": {"agree": 2, "disagree": 0}, "on_each_pair's_order": {"agree": 1, "disagree": 0}, "mean_difference": -0.26, "mean_absolute_difference_as_percent_of_the_mean_size": 1.9, "mean_absolute_difference_in_changes_between_members_as_percent_of_their_mean_size": 7.0}, "B2GP-PLYP-D3(BJ) against ωB97M-V": {"on_each_member's_sign": {"agree": 2, "disagree": 0}, "on_each_pair's_order": {"agree": 1, "disagree": 0}, "mean_difference": 0.225, "mean_absolute_difference_as_percent_of_the_mean_size": 1.7, "mean_absolute_difference_in_changes_between_members_as_percent_of_their_mean_size": 6.0}, "CCSD(T) against ωB97M-V": {"on_each_member's_sign": {"agree": 2, "disagree": 0}, "on_each_pair's_order": {"agree": 1, "disagree": 0}, "mean_difference": 0.31, "mean_absolute_difference_as_percent_of_the_mean_size": 2.3, "mean_absolute_difference_in_changes_between_members_as_percent_of_their_mean_size": 8.2}}}, {"quantity": "the threshold at 0 K of dissociative attachment, with the electron on what remains, in eV", "methods_and_checks": ["A threshold is the least energy that an electron has to bring for the parts at rest, with no barrier or resonance calculated, and a negative one means that the step gives out energy. Single points in PySCF, in a triple-zeta basis with diffuse functions (quadruple zeta for CCSD(T)), on ωB97X-D3(BJ) structures, with a shared spin–orbit shift and, unless the value is vertical, zero-point energy. A member may never have been made. Each ion has the lowest form that any start reached. Other isomers weren't searched for, and may lie lower. Thresholds of attachment aren't checked against measurements."], "members": [{"member": "e⁻ + [MgF2]2 → MgF2⁻ + MgF2 (X = F)", "ωB97M-V": 1.92, "PBE0-D3(BJ)": 1.69, "r²SCAN-D4": 1.78, "B2GP-PLYP-D3(BJ)": 1.89, "CCSD(T)": 1.91}, {"member": "e⁻ + [MgBr2]2 → MgBr2⁻ + MgBr2 (X = Br)", "ωB97M-V": 0.54, "PBE0-D3(BJ)": 0.41, "r²SCAN-D4": 0.39, "B2GP-PLYP-D3(BJ)": 0.57, "CCSD(T)": 0.49}], "agreement": {"margin": 0.05, "all methods": {"on_each_member's_sign": {"agree": 2, "disagree": 0}, "on_each_pair's_order": {"agree": 1, "disagree": 0}}, "PBE0-D3(BJ) against ωB97M-V": {"on_each_member's_sign": {"agree": 2, "disagree": 0}, "on_each_pair's_order": {"agree": 1, "disagree": 0}, "mean_difference": -0.18, "mean_absolute_difference_as_percent_of_the_mean_size": 14.6, "mean_absolute_difference_in_changes_between_members_as_percent_of_their_mean_size": 7.2}, "r²SCAN-D4 against ωB97M-V": {"on_each_member's_sign": {"agree": 2, "disagree": 0}, "on_each_pair's_order": {"agree": 1, "disagree": 0}, "mean_difference": -0.145, "mean_absolute_difference_as_percent_of_the_mean_size": 11.8, "mean_absolute_difference_in_changes_between_members_as_percent_of_their_mean_size": 0.7}, "B2GP-PLYP-D3(BJ) against ωB97M-V": {"on_each_member's_sign": {"agree": 2, "disagree": 0}, "on_each_pair's_order": {"agree": 1, "disagree": 0}, "mean_difference": 0.0, "mean_absolute_difference_as_percent_of_the_mean_size": 2.4, "mean_absolute_difference_in_changes_between_members_as_percent_of_their_mean_size": 4.3}, "CCSD(T) against ωB97M-V": {"on_each_member's_sign": {"agree": 2, "disagree": 0}, "on_each_pair's_order": {"agree": 1, "disagree": 0}, "mean_difference": -0.03, "mean_absolute_difference_as_percent_of_the_mean_size": 2.4, "mean_absolute_difference_in_changes_between_members_as_percent_of_their_mean_size": 2.9}}}]}